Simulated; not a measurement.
{"formula": "Ti2Mn2CoIrSi2", "space_group": "P-4m2", "property": "elastic stiffness", "method": {"name": "r²SCAN, from the stresses under strains of about 1% with the atoms relaxed, at 0 K", "program": "dft", "known_error": "In our tests of r²SCAN on semiconductors and insulators without moments, the bulk modulus was typically 6% from the measured one (167 crystals), and the shear modulus 4%, mostly too high (57). The strained cells have tetrahedra with Blöchl's correction."}, "notes": ["The constants are the independent ones, in Voigt's notation, with x along a and y in the plane of a and b.", "The first three moduli are a polycrystal's, as Hill's means of Reuss's and Voigt's bounds, and they give the sound speeds and the Debye temperature. The hydrostatic bulk modulus is a single crystal's, in the limit of zero pressure. The minimum conductivity is Cahill's estimate of what vibrations alone would carry in the same solid fully disordered, at high temperature, and isn't the crystal's.", "An elastically stable crystal can still have unstable vibrations.", "The values leave out spin–orbit coupling.", "The remaining notes are on the crystal's structure and ground state.", "r²SCAN puts the magnetic metals Cr, Fe and Co too low in energy beside many of their compounds, so one that has been made can seem unstable, most of all where that element is among its competing phases.", "In an intermetallic compound, boride, carbide or silicide of a transition metal, the gap in r²SCAN can be too wide as well as too narrow."], "structure": {"cell": {"a": 4.088, "c": 5.794}, "sites": [["Ti", "2g", 0, 0.5, 0.2406], ["Mn", "1a", 0, 0, 0], ["Mn", "1c", 0.5, 0.5, 0.5], ["Co", "1b", 0.5, 0.5, 0], ["Ir", "1d", 0, 0, 0.5], ["Si", "2g", 0, 0.5, 0.7555]], "relaxed_in": "r²SCAN", "starting_structure": "a calculated one from the Open Quantum Materials Database"}, "values": {"bulk_modulus_GPa": 248, "shear_modulus_GPa": 145, "young_modulus_GPa": 365, "poisson_ratio": 0.25, "elastically_stable": true, "elastic_constants_GPa": {"C11": 438, "C12": 156, "C13": 147, "C33": 456, "C44": 140, "C66": 154}, "density_g_per_cm3": 8.8, "hydrostatic_bulk_modulus_GPa": 248, "bulk_modulus_bounds_GPa": [248, 248], "shear_modulus_bounds_GPa": [145, 146], "universal_anisotropy_index": 0.01, "bulk_over_shear_modulus": 1.7, "young_moduli_along_x_y_z_GPa": [361, 361, 384], "linear_compressibilities_along_x_y_z_per_TPa": [1.36, 1.36, 1.32], "longitudinal_sound_speed_km_per_s": 7.09, "transverse_sound_speed_km_per_s": 4.07, "mean_sound_speed_km_per_s": 4.52, "debye_temperature_K": 586, "minimum_lattice_thermal_conductivity_W_per_m_K": 1.6}, "ground_state": {"method": "r²SCAN", "program": "dft", "energy_above_hull_meV_per_atom": 94, "magnetic_order": "none"}, "run_times": {"this_property": ["r²SCAN relaxation in a fixed cell for the elastic constants, 4 runs (8 atoms, 3,468 k-points): from 34 s to 57 s (both of those: 4 steps) on 16 vCPUs (AMD EPYC), summing to 3.2 min."]}}